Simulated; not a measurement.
{"formula": "ScZrGa", "space_group": "P6_3/mmc", "property": "relaxed structure and formation energy", "method": {"name": "r²SCAN", "program": "dft", "known_error": "On alloys and other crystals with few anions or none in our tests, it missed measured formation enthalpies by 0.05 eV per atom and volumes by 1.5% on average. Its competing phases and elements may have used any of our builds. Put on one zero, their energies agreed within 0.13 meV per atom in nine of ten, but about one magnetic run in fifty ended in another state."}, "notes": ["A learned potential took the relaxation's first steps, and DFT finished it. No distortion of lower symmetry was looked for, except any that an order of spins or orbitals brings, so the crystal may be unstable against one.", "The hull is built from a list of measured and predicted phases of these elements, in the same method. Most of those were relaxed by a learned potential and then loosely by DFT, which in a few left the potential's cell as it was.", "In our tests the cohesive energies of 22 transition metals missed by 0.4 eV per atom on average, and a compound carries its elements' errors in proportion.", "The states at the Fermi level are averaged over about 0.1 eV.", "The formation energy is relative to hcp Sc (ferromagnetic in r²SCAN, unlike the real metal; the moments lower that metal by about 40 meV per Sc atom), ω-Zr (lower in r²SCAN than its usual form) and α-Ga.", "Our list of phases has no other structure of this formula, so none was compared.", "r²SCAN can give a metal moments that are too large, or that the real one lacks, and can choose the wrong order."], "caution": "Some of these results are doubtful; see the notes after them.", "values": {"formation_energy_eV_per_atom": -0.498, "energy_above_hull_meV_per_atom": 38, "cohesive_energy_eV_per_atom": 4.68, "band_gap_eV": 0.0, "states_at_fermi_level_per_eV_per_atom": 0.45, "unenhanced_sommerfeld_coefficient_mJ_per_K2_per_mol_of_atoms": 1.07, "density_g_per_cm3": 5.64, "volume_Å3_per_atom": 20.22, "magnetic_order": "antiferromagnetic", "kind_of_order_is_decided_in_this_method": true, "net_moment_μB_per_formula_unit": 0.0, "dimensions_of_bonding": 3, "is_polar": false, "nearest_neighbours_Å": {"Sc–Ga": 2.78, "Zr–Zr": 3.03}, "neighbours": {"Sc": "5 Ga (3 at 2.78 and 2 at 3.03 Å) and 6 Zr at 3.16 Å", "Zr": "2 Zr at 3.03 Å, 6 Sc at 3.16 Å and 6 Ga at 3.16 Å", "Ga": "5 Sc (3 at 2.78 and 2 at 3.03 Å) and 6 Zr at 3.16 Å"}, "lowest_mixture_of_other_formulas": [{"formula": "Sc2Ga", "space_group": "P6_3/mmc", "share_of_atoms": 0.5, "formation_energy_eV_per_atom": -0.543, "structure_is_by_analogy": true}, {"formula": "Zr2Ga", "space_group": "I4/mcm", "share_of_atoms": 0.5, "formation_energy_eV_per_atom": -0.53, "structure_is_from": "the Materials Project"}], "energy_above_that_mixture_meV_per_atom": 38}, "structure": {"cell": {"a": 4.812, "c": 6.05}, "sites": [["Sc", "2c", "1/3", "2/3", 0.25], ["Zr", "2a", 0, 0, 0], ["Ga", "2d", "1/3", "2/3", 0.75]], "relaxed_in": "r²SCAN", "before_relaxation": {"source": "a calculated one from the Alexandria database", "space_group": "P6_3/mmc", "cell": {"a": 4.84, "c": 6.002}, "sites": [["Sc", "2c", "1/3", "2/3", 0.25], ["Zr", "2a", 0, 0, 0], ["Ga", "2d", "1/3", "2/3", 0.75]]}}, "notes_on_the_results": {"notes": ["In its magnetic order, a distortion strains the crystal by up to 0.8%, which is averaged out in the structure that is given."]}, "run_times": {"relaxation_and_ground_state": ["The learned potential PET-MAD, first guess at the structure, which DFT may not use (6 atoms): 10 s on 4 vCPUs (Intel Xeon).", "r²SCAN single point, 8 runs (6 atoms): from 6 s (384 k-points, light settings) to 26 s (800 k-points, spin-polarised) on 4 vCPUs (AMD EPYC), summing to 1.9 min.", "r²SCAN single point, 6 runs (12 atoms, spin-polarised): from 8 s (192 k-points, light settings) to 23 s (400 k-points) on 16 vCPUs (AMD EPYC), summing to 74 s.", "r²SCAN relaxation, 2 runs (spin-polarised): 11 s (6 atoms, 448 k-points, 4 steps) and 24 s (12 atoms, 144 k-points, 5 steps) on 16 vCPUs (AMD EPYC).", "r²SCAN single point with band energies (12 atoms, 400 k-points, bands at 176 k-points, spin-polarised): 34 s on 16 vCPUs (AMD EPYC).", "Together these used 47 vCPU-minutes."]}}